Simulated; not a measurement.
{"formula": "LiInPaCl6", "space_group": "P-31c", "property": "Bader charges", "method": {"name": "r²SCAN+rVV10, with Bader's analysis of the density", "program": "our DFT code", "known_error": "In our tests on over 100 crystals, our DFT code's and VASP's mean charges of an element differed by 0.01 e in the median, and by about 0.3 e at most, in perchlorates, where our DFT code's match a calculation with all the electrons."}, "notes": ["A Bader charge is not an oxidation state: in a salt it's usually smaller, and in an alloy it also counts how the atoms share the space.", "Our own script averages the atoms' charges, and gives any maximum of the density on a bond between two like atoms of a non-metal or metalloid to those atoms.", "The values leave out spin–orbit coupling.", "The remaining notes are on the crystal's structure and ground state.", "Few compounds of Pa have been made, so a missing competing phase is likelier than usual.", "A partly filled 5f shell has several states in r²SCAN, and a calculation can end in one that is up to 0.1 eV per atom above the lowest, with another gap and another ranking of the magnetic orders.", "r²SCAN puts the filled 5f levels of protactinium too high and the empty ones too low, so the real gap may be much wider than r²SCAN's, as it was by 1.5 to 2 eV in our tests of three dioxides.", "With spin–orbit coupling a gap in r²SCAN+rVV10 is usually too narrow, so it needn't be nearer the real one than the gap without.", "r²SCAN+rVV10 can choose the wrong magnetic order, or give one to a crystal that really has none."], "caution": "The crystal's structure or ground state is in some doubt; see the notes after the results.", "values": {"mean_charges_e": {"Li": 0.92, "In": 0.85, "Pa": 2.49, "Cl": -0.71}, "mean_basin_volumes_Å3": {"Li": 3.7, "In": 30.9, "Pa": 19.7, "Cl": 34.3}}, "structure": {"cell": {"a": 6.752, "c": 13.514}, "sites": [["Li", "2c", "1/3", "2/3", 0.25], ["In", "2b", 0, 0, 0], ["Pa", "2d", "2/3", "1/3", 0.25], ["Cl", "12i", 0.0085, 0.3727, 0.1389]], "relaxed_in": "r²SCAN+rVV10", "starting_structure": "a calculated one from the Alexandria database"}, "ground_state": {"method": "r²SCAN+rVV10", "program": "our DFT code", "energy_above_hull_meV_per_atom": 22, "magnetic_order": "ferromagnetic", "kind_of_order_is_decided_in_this_method": false}, "notes_on_the_results": {"notes": ["The basins leave out 2% of the cell, where the density is under 0.001 electrons per bohr³.", "The remaining notes are on the crystal's structure and ground state.", "The ground state's moments on protactinium are the spins alone, without the orbital moments that spin–orbit coupling brings. The real moments on protactinium, and their order, may be quite different, or they may vanish.", "The magnetic order is undecided, since the lowest states are too close to rank with confidence."]}, "run_times": {"this_property": ["Our DFT code, r²SCAN+rVV10 single point with Bader charges (18 atoms, 75 k-points, spin-polarised): 23 s on 16 vCPUs (AMD EPYC)."]}}